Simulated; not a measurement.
{"formula": "Hf6Sn2P", "space_group": "P-62m", "property": "electric field gradients and quadrupole couplings", "method": {"name": "r²SCAN", "program": "dft", "known_error": "In our tests on 74 crystals, 83 quadrupole couplings of various elements lay typically 10% from the measured ones, and within 25% four times in five, though small ones can be far off."}, "notes": ["The gradients are for atoms at rest. Vzz is the tensor's principal value of largest size. A coupling is the size of eQVzz/h, for the isotope's tabulated quadrupole moment Q (Stone, IAEA, INDC(NDS)-0833, 2021). A site's number counts its element's sites in the structure's order.", "Spin–orbit coupling is left out, which can move the gradients at and beside Hf and Sn. In our tests it moved some heavy elements' by next to nothing, and Bi's in Bi₂Se₃ by over half."], "caution": "Some of these results are doubtful; see the notes after them.", "structure": {"cell": {"a": 7.509, "c": 3.781}, "sites": [["Hf", "3f", 0.2421, 0, 0], ["Hf", "3g", 0.6124, 0, 0.5], ["Sn", "2c", "1/3", "2/3", 0], ["P", "1b", 0, 0, 0.5]], "relaxed_in": "r²SCAN", "starting_structure": "a guess, made by putting other elements into a known structure and scaling its cell"}, "values": {"sites": {"Hf1": {"Vzz_1e21_V_per_m2": 7.31, "asymmetry": 0.96, "Vzz_axis": "along c", "isotope": "177Hf", "quadrupole_coupling_size_MHz": 596, "highest_NQR_line_MHz": 115}, "Hf2": {"Vzz_1e21_V_per_m2": 9.11, "asymmetry": 0.78, "Vzz_axis": "at right angles to c", "isotope": "177Hf", "quadrupole_coupling_size_MHz": 743, "highest_NQR_line_MHz": 149}, "Sn": {"Vzz_1e21_V_per_m2": 8.08, "asymmetry": 0.0}, "P": {"Vzz_1e21_V_per_m2": -2.46, "asymmetry": 0.0}}}, "ground_state": {"method": "r²SCAN", "program": "dft", "energy_above_hull_meV_per_atom": 0, "magnetic_order": "none"}, "notes_on_the_results": {"notes": ["At Sn and P, a coarser mesh of k-points may change the gradient by up to a quarter, or by 0.04 × 10²¹ V/m² where it is small.", "Where the asymmetry is near 1, Vzz's sign and axis say little."]}, "run_times": {"this_property": ["r²SCAN single point with electric field gradients (9 atoms, 2,662 k-points): 32 s on 16 vCPUs (AMD EPYC).", "r²SCAN single point with electric field gradients (9 atoms, 1,377 k-points): 59 s on 4 vCPUs (AMD EPYC).", "Together these used 12 vCPU-minutes."]}}